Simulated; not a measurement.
{"formula": "Cs2MnSe3", "space_group": "Cmcm", "property": "band gap", "method": {"name": "HSE06, without phonons or spin–orbit coupling", "program": "dft", "known_error": "In our tests on 44 magnetic insulators of 3d metals, HSE06 missed the measured gap, mostly an edge of absorption, by 0.7 eV on average, and was usually too wide."}, "notes": ["The least direct gap is taken within one spin.", "HSE06's band edges were sought on its k-mesh, at points where the ground state's bands lie at or near their edges, and where its own levels pointed to a narrower gap. So a place that symmetry doesn't fix is usually taken from those bands, and is only rough.", "HSE06 can hold up moments and open a false gap in a compound that is really a metal, as many with one d electron or a mixed valence are.", "Coordinates of k are in the reciprocal axes of the conventional cell.", "The remaining notes are on the crystal's structure and ground state.", "r²SCAN+rVV10 can give a metal moments that are too large, or that the real one lacks, and can choose the wrong order."], "caution": "The crystal's structure or ground state is in some doubt; see the notes after the results.", "structure": {"cell": {"a": 12.859, "b": 9.388, "c": 6.582}, "sites": [["Cs", "8g", 0.1506, 0.16, 0.25], ["Mn", "4c", 0, 0.5705, 0.25], ["Se", "4c", 0, 0.8241, 0.25], ["Se", "8e", 0.3706, 0, 0]], "relaxed_in": "r²SCAN+rVV10", "starting_structure": "a calculated one from the Alexandria database"}, "values": {"band_gap_eV": 0.08, "gap_type": "indirect, but nearly direct", "valence_top_at": "near k = (0.94, 0, 0.3)", "conduction_bottom_at": "near k = (0.27, 0, 0.31)", "least_direct_gap_eV": 0.09, "least_direct_gap_at": "near k = (0.94, 0, 0.3)"}, "ground_state": {"method": "r²SCAN+rVV10", "program": "dft", "energy_above_hull_meV_per_atom": 66, "band_gap_eV": 0.0, "magnetic_order": "ferromagnetic", "kind_of_order_is_decided_in_this_method": false}, "notes_on_the_results": {"notes": ["Both edges belong to the majority spin.", "The remaining notes are on the crystal's structure and ground state.", "The magnetic order is undecided, since the lowest states are too close to rank with confidence.", "The ground state's bands, in r²SCAN+rVV10, touch or overlap only slightly, and that functional can close a real gap."]}, "run_times": {"this_property": ["HSE06 single point with band energies, 5 runs (12 atoms, 36 k-points, spin-polarised): from 57 s to 2.6 min (both of those: bands at 15 k-points) on 16 vCPUs, summing to 8.3 min.", "HSE06 single point with band energies (12 atoms, 36 k-points, bands at 10 k-points, spin-polarised): 67 s on 32 vCPUs (Intel Xeon).", "PBEsol+U single point, 2 runs (12 atoms, 8 k-points, spin-polarised): 12 to 14 s each on 4 vCPUs (Intel Xeon).", "PBEsol+U search for the lowest filling of the orbitals (12 atoms, 8 k-points, spin-polarised, light settings): 18 s on 4 vCPUs (Intel Xeon).", "Together these used 2.9 vCPU-hours."]}}